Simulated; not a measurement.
{"series": "AlN with 8 Zn on cation sites and 8 X on cation sites, in a cell of 48 formula units, stress-free", "what_changes": "the element X", "about": "These values are gathered from the members' own records, and the series may have further members that aren't given here. A pair of members is compared in the methods that have both. The methods disagree on it if two put it in opposite orders, each by more than any stated margin, and it's otherwise too close to tell if one is within that margin. Signs are counted likewise. A percentage is null where the mean size is within the margin. Agreement between methods doesn't show that they're right.", "quantities": [{"quantity": "the rock salt phase's energy over the wurtzite phase's, in meV per formula unit", "methods_and_checks": ["DFT, from structures that the learned potential PET-MAD proposed. Each semilocal functional has its own relaxations, and any other method is a single point on those of r²SCAN+rVV10. Rock salt's cations are always quasi-random. The nearest checks against measurements follow, for r²SCAN+rVV10. The dopant's share past which rock salt is lower than wurtzite, against where it first appears in films: 33% off on 4 values (mark 25%). This missed our marks. It's 49% against 35 to 40% in AlScN, 37% against 58% in ZnMgO, and 19% against 30% in AlCrN."], "members": [{"member": "Ti", "r²SCAN+rVV10": 244.1, "r²SCAN": 290.8, "PBEsol": 173.6, "LDA": 156.4, "HSE06": 254.9}, {"member": "Zr", "r²SCAN+rVV10": 265.2, "r²SCAN": 310.1, "PBEsol": 188.3, "LDA": 179.0, "HSE06": 266.3}, {"member": "Hf", "r²SCAN+rVV10": 247.2, "r²SCAN": 293.8, "PBEsol": 177.4, "LDA": 168.1, "HSE06": 252.9}, {"member": "Si", "r²SCAN+rVV10": 485.5, "r²SCAN": 529.2, "PBEsol": 386.7, "LDA": 379.6, "HSE06": 479.5}, {"member": "Ge", "r²SCAN+rVV10": 490.0, "r²SCAN": 535.9, "PBEsol": 408.0, "LDA": 403.9, "HSE06": 501.2}], "agreement": {"margin": 2.0, "all methods": {"on_each_member's_sign": {"agree": 5, "disagree": 0}, "on_each_pair's_order": {"agree": 9, "disagree": 0, "too_close_to_tell": 1}}, "r²SCAN against r²SCAN+rVV10": {"on_each_member's_sign": {"agree": 5, "disagree": 0}, "on_each_pair's_order": {"agree": 10, "disagree": 0}, "mean_difference": 45.6, "mean_absolute_difference_as_percent_of_the_mean_size": 13.2, "mean_absolute_difference_in_changes_between_members_as_percent_of_their_mean_size": 1.1}, "PBEsol against r²SCAN+rVV10": {"on_each_member's_sign": {"agree": 5, "disagree": 0}, "on_each_pair's_order": {"agree": 10, "disagree": 0}, "mean_difference": -79.6, "mean_absolute_difference_as_percent_of_the_mean_size": 23.0, "mean_absolute_difference_in_changes_between_members_as_percent_of_their_mean_size": 9.5}, "LDA against r²SCAN+rVV10": {"on_each_member's_sign": {"agree": 5, "disagree": 0}, "on_each_pair's_order": {"agree": 10, "disagree": 0}, "mean_difference": -89.0, "mean_absolute_difference_as_percent_of_the_mean_size": 25.7, "mean_absolute_difference_in_changes_between_members_as_percent_of_their_mean_size": 7.6}, "HSE06 against r²SCAN+rVV10": {"on_each_member's_sign": {"agree": 5, "disagree": 0}, "on_each_pair's_order": {"agree": 9, "disagree": 0, "too_close_to_tell": 1}, "mean_difference": 4.56, "mean_absolute_difference_as_percent_of_the_mean_size": 2.0, "mean_absolute_difference_in_changes_between_members_as_percent_of_their_mean_size": 6.0}}}, {"quantity": "the wurtzite phase's gap, in eV", "methods_and_checks": ["DFT, from structures that the learned potential PET-MAD proposed. Each semilocal functional has its own relaxations, and any other method is a single point on those of r²SCAN+rVV10. The gap counts a defect's level. The nearest checks against measurements follow. The HSE06 gap, against AlScN, AlBN, AlYN and ZnMgO films: 12% off on 13 values (mark 10%); the changes are 39% off; 7 of 8 go the right way. This missed our marks."], "members": [{"member": "Ti", "r²SCAN+rVV10": 1.57, "r²SCAN": 1.58, "PBEsol": 1.35, "LDA": 1.32, "HSE06": 2.49}, {"member": "Zr", "r²SCAN+rVV10": 2.16, "r²SCAN": 2.18, "PBEsol": 1.83, "LDA": 1.78, "HSE06": 2.98}, {"member": "Hf", "r²SCAN+rVV10": 2.39, "r²SCAN": 2.43, "PBEsol": 2.02, "LDA": 1.98, "HSE06": 3.2}, {"member": "Si", "r²SCAN+rVV10": 3.09, "r²SCAN": 3.1, "PBEsol": 2.51, "LDA": 2.75, "HSE06": 3.97}, {"member": "Ge", "r²SCAN+rVV10": 2.27, "r²SCAN": 2.28, "PBEsol": 1.77, "LDA": 1.97, "HSE06": 3.21}], "agreement": {"margin": 0.03, "all methods": {"on_each_member's_sign": {"agree": 5, "disagree": 0}, "on_each_pair's_order": {"agree": 8, "disagree": 1, "too_close_to_tell": 1}}, "r²SCAN against r²SCAN+rVV10": {"on_each_member's_sign": {"agree": 5, "disagree": 0}, "on_each_pair's_order": {"agree": 10, "disagree": 0}, "mean_difference": 0.018, "mean_absolute_difference_as_percent_of_the_mean_size": 0.8, "mean_absolute_difference_in_changes_between_members_as_percent_of_their_mean_size": 2.1}, "PBEsol against r²SCAN+rVV10": {"on_each_member's_sign": {"agree": 5, "disagree": 0}, "on_each_pair's_order": {"agree": 9, "disagree": 1}, "mean_difference": -0.4, "mean_absolute_difference_as_percent_of_the_mean_size": 17.4, "mean_absolute_difference_in_changes_between_members_as_percent_of_their_mean_size": 27.2}, "LDA against r²SCAN+rVV10": {"on_each_member's_sign": {"agree": 5, "disagree": 0}, "on_each_pair's_order": {"agree": 9, "disagree": 0, "too_close_to_tell": 1}, "mean_difference": -0.336, "mean_absolute_difference_as_percent_of_the_mean_size": 14.6, "mean_absolute_difference_in_changes_between_members_as_percent_of_their_mean_size": 12.2}, "HSE06 against r²SCAN+rVV10": {"on_each_member's_sign": {"agree": 5, "disagree": 0}, "on_each_pair's_order": {"agree": 9, "disagree": 0, "too_close_to_tell": 1}, "mean_difference": 0.874, "mean_absolute_difference_as_percent_of_the_mean_size": 38.1, "mean_absolute_difference_in_changes_between_members_as_percent_of_their_mean_size": 11.0}}}, {"quantity": "the barrier to uniform reversal by the layered hexagonal structure, in meV per formula unit", "methods_and_checks": ["DFT, from structures that the learned potential PET-MAD proposed. Each semilocal functional has its own relaxations, and any other method is a single point on those of r²SCAN+rVV10. A barrier is its top over the starting state, so it leaves out the larger climb from any lower structure on the way. Barriers have no measured values. The nearest checks against measurements follow, for r²SCAN+rVV10. The steepest slope of a uniform reversal's energy against its polarisation, in stress-free cells, against alloy films' coercive fields: 4.0 times as large on 9 values (mark 50%). This missed our marks. In clamped AlScN it's 6 times. Films switch by nuclei and moving walls. That slope's relative changes, against those of coercive fields: the changes are 39% off; 12 of 14 go the right way. This met our marks."], "members": [{"member": "Ti", "r²SCAN+rVV10": 153.7, "r²SCAN": 164.4, "PBEsol": 124.2, "LDA": 119.3, "HSE06": 155.8}, {"member": "Zr", "r²SCAN+rVV10": 168.9, "r²SCAN": 178.3, "PBEsol": 134.8, "LDA": 134.3, "HSE06": 163.3}, {"member": "Hf", "r²SCAN+rVV10": 162.3, "r²SCAN": 172.4, "PBEsol": 132.0, "LDA": 130.8, "HSE06": 160.0}, {"member": "Si", "r²SCAN+rVV10": 332.2, "r²SCAN": 342.2, "PBEsol": 291.3, "LDA": 293.4, "HSE06": 328.1}, {"member": "Ge", "r²SCAN+rVV10": 334.7, "r²SCAN": 344.7, "PBEsol": 299.0, "LDA": 303.6, "HSE06": 333.6}], "agreement": {"margin": 2.0, "all methods": {"on_each_member's_sign": {"agree": 5, "disagree": 0}, "on_each_pair's_order": {"agree": 10, "disagree": 0}}, "r²SCAN against r²SCAN+rVV10": {"on_each_member's_sign": {"agree": 5, "disagree": 0}, "on_each_pair's_order": {"agree": 10, "disagree": 0}, "mean_difference": 10.0, "mean_absolute_difference_as_percent_of_the_mean_size": 4.4, "mean_absolute_difference_in_changes_between_members_as_percent_of_their_mean_size": 0.5}, "PBEsol against r²SCAN+rVV10": {"on_each_member's_sign": {"agree": 5, "disagree": 0}, "on_each_pair's_order": {"agree": 10, "disagree": 0}, "mean_difference": -34.1, "mean_absolute_difference_as_percent_of_the_mean_size": 14.8, "mean_absolute_difference_in_changes_between_members_as_percent_of_their_mean_size": 5.3}, "LDA against r²SCAN+rVV10": {"on_each_member's_sign": {"agree": 5, "disagree": 0}, "on_each_pair's_order": {"agree": 10, "disagree": 0}, "mean_difference": -34.1, "mean_absolute_difference_as_percent_of_the_mean_size": 14.8, "mean_absolute_difference_in_changes_between_members_as_percent_of_their_mean_size": 3.5}, "HSE06 against r²SCAN+rVV10": {"on_each_member's_sign": {"agree": 5, "disagree": 0}, "on_each_pair's_order": {"agree": 10, "disagree": 0}, "mean_difference": -2.2, "mean_absolute_difference_as_percent_of_the_mean_size": 1.3, "mean_absolute_difference_in_changes_between_members_as_percent_of_their_mean_size": 3.5}}}, {"quantity": "the barrier on the lowest free path found, in meV per formula unit", "methods_and_checks": ["DFT, from structures that the learned potential PET-MAD proposed. Each semilocal functional has its own relaxations, and any other method is a single point on those of r²SCAN+rVV10. A barrier is its top over the starting state, so it leaves out the larger climb from any lower structure on the way. On a free path the rows of atoms needn't reverse in step, so its barrier depends on the cell's size. The main method is r²SCAN+rVV10. The other methods have only the saddle that is highest in the main one. Barriers have no measured values. The nearest checks against measurements follow, for r²SCAN+rVV10. The steepest slope of a uniform reversal's energy against its polarisation, in stress-free cells, against alloy films' coercive fields: 4.0 times as large on 9 values (mark 50%). This missed our marks. In clamped AlScN it's 6 times. Films switch by nuclei and moving walls. That slope's relative changes, against those of coercive fields: the changes are 39% off; 12 of 14 go the right way. This met our marks."], "members": [{"member": "Ti", "r²SCAN+rVV10": 86.8, "r²SCAN": 83.6, "PBEsol": 81.8, "LDA": 84.9, "HSE06": 82.9}, {"member": "Zr", "r²SCAN+rVV10": 71.4, "r²SCAN": 69.8, "PBEsol": 66.6, "LDA": 67.9, "HSE06": 68.8}, {"member": "Hf", "r²SCAN+rVV10": 73.7, "r²SCAN": 69.9, "PBEsol": 70.8, "LDA": 74.2, "HSE06": 67.6}, {"member": "Si", "r²SCAN+rVV10": 92.9, "r²SCAN": 89.5, "PBEsol": 90.3, "LDA": 93.7, "HSE06": 90.3}, {"member": "Ge", "r²SCAN+rVV10": 86.9, "r²SCAN": 82.6, "PBEsol": 84.3, "LDA": 89.0, "HSE06": 81.6}], "agreement": {"margin": 2.0, "all methods": {"on_each_member's_sign": {"agree": 5, "disagree": 0}, "on_each_pair's_order": {"agree": 8, "disagree": 0, "too_close_to_tell": 2}}, "r²SCAN against r²SCAN+rVV10": {"on_each_member's_sign": {"agree": 5, "disagree": 0}, "on_each_pair's_order": {"agree": 8, "disagree": 0, "too_close_to_tell": 2}, "mean_difference": -3.26, "mean_absolute_difference_as_percent_of_the_mean_size": 4.0, "mean_absolute_difference_in_changes_between_members_as_percent_of_their_mean_size": 10.7}, "PBEsol against r²SCAN+rVV10": {"on_each_member's_sign": {"agree": 5, "disagree": 0}, "on_each_pair's_order": {"agree": 9, "disagree": 0, "too_close_to_tell": 1}, "mean_difference": -3.58, "mean_absolute_difference_as_percent_of_the_mean_size": 4.3, "mean_absolute_difference_in_changes_between_members_as_percent_of_their_mean_size": 12.5}, "LDA against r²SCAN+rVV10": {"on_each_member's_sign": {"agree": 5, "disagree": 0}, "on_each_pair's_order": {"agree": 9, "disagree": 0, "too_close_to_tell": 1}, "mean_difference": -0.4, "mean_absolute_difference_as_percent_of_the_mean_size": 2.1, "mean_absolute_difference_in_changes_between_members_as_percent_of_their_mean_size": 24.7}, "HSE06 against r²SCAN+rVV10": {"on_each_member's_sign": {"agree": 5, "disagree": 0}, "on_each_pair's_order": {"agree": 8, "disagree": 0, "too_close_to_tell": 2}, "mean_difference": -4.1, "mean_absolute_difference_as_percent_of_the_mean_size": 5.0, "mean_absolute_difference_in_changes_between_members_as_percent_of_their_mean_size": 17.3}}}, {"quantity": "the polarisation that reverses by the layered hexagonal structure, in μC/cm²", "methods_and_checks": ["DFT, from structures that the learned potential PET-MAD proposed. Each semilocal functional has its own relaxations, and any other method is a single point on those of r²SCAN+rVV10. The nearest checks against measurements follow, for r²SCAN+rVV10. The polarisation, against the remanent one of AlScN, AlBN, AlYN, AlGdN, GaScN and ZnMgO films: 7% off on 15 values (mark 10%); the changes are 37% off; 6 of 6 go the right way. This met our marks."], "members": [{"member": "Ti", "r²SCAN+rVV10": 128.8, "r²SCAN": 128.6, "PBEsol": 128.0, "LDA": 129.8}, {"member": "Zr", "r²SCAN+rVV10": 119.0, "r²SCAN": 119.0, "PBEsol": 117.9, "LDA": 119.3}, {"member": "Hf", "r²SCAN+rVV10": 120.5, "r²SCAN": 120.6, "PBEsol": 119.7, "LDA": 121.2}, {"member": "Si", "r²SCAN+rVV10": 138.1, "r²SCAN": 137.7, "PBEsol": 137.4, "LDA": 139.8}, {"member": "Ge", "r²SCAN+rVV10": 136.1, "r²SCAN": 135.6, "PBEsol": 135.3, "LDA": 137.8}], "agreement": {"margin": 0.3, "all methods": {"on_each_member's_sign": {"agree": 5, "disagree": 0}, "on_each_pair's_order": {"agree": 10, "disagree": 0}}, "r²SCAN against r²SCAN+rVV10": {"on_each_member's_sign": {"agree": 5, "disagree": 0}, "on_each_pair's_order": {"agree": 10, "disagree": 0}, "mean_difference": -0.2, "mean_absolute_difference_as_percent_of_the_mean_size": 0.2, "mean_absolute_difference_in_changes_between_members_as_percent_of_their_mean_size": 3.0}, "PBEsol against r²SCAN+rVV10": {"on_each_member's_sign": {"agree": 5, "disagree": 0}, "on_each_pair's_order": {"agree": 10, "disagree": 0}, "mean_difference": -0.84, "mean_absolute_difference_as_percent_of_the_mean_size": 0.7, "mean_absolute_difference_in_changes_between_members_as_percent_of_their_mean_size": 1.5}, "LDA against r²SCAN+rVV10": {"on_each_member's_sign": {"agree": 5, "disagree": 0}, "on_each_pair's_order": {"agree": 10, "disagree": 0}, "mean_difference": 1.08, "mean_absolute_difference_as_percent_of_the_mean_size": 0.8, "mean_absolute_difference_in_changes_between_members_as_percent_of_their_mean_size": 7.1}}}]}